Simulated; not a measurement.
{"title": "H* + H* → H₂(g), at neighbouring atoms of two dimers in one row (Si–H and Si–H) on Si(001)-2×1, with one Sn atom just under the site", "sort": "recombinative desorption", "process": "epitaxy on Si from the vapour, or its doping, pretreatment or contamination", "equation": "H* + H* → H₂(g)", "surface": "Si(001)-2×1, with one Sn atom just under the site: rows of dimers, eight to a cell. It is clean but for the reacting site. The site is neighbouring atoms of two dimers in one row (Si and Si), which each bear H. In the equation, * marks a group on the surface.", "series": [{"series": "recombinative desorption, as a guest atom changes (reaction: H* + H* → H₂(g); crystal: Si; face: (001)-2×1; cover of the other sites: none; at neighbouring atoms of two dimers in one row (Si–H and Si–H))", "what_changes": "a guest atom", "here": "with one Sn atom just under the site"}, {"series": "recombinative desorption, as the site changes (reaction: H* + H* → H₂(g); crystal: Si; face: (001)-2×1; cover of the other sites: none; a guest atom: with one Sn atom just under the site)", "what_changes": "the site", "here": "at neighbouring atoms of two dimers in one row (Si–H and Si–H)"}, {"series": "recombinative desorption, as the reaction changes (crystal: Si; face: (001)-2×1; cover of the other sites: none; site: neighbouring atoms of two dimers in one row; a guest atom: with one Sn atom just under the site)", "what_changes": "the reaction", "here": "H* + H* → H₂(g), at neighbouring atoms of two dimers in one row (Si–H and Si–H)"}, {"series": "recombinative desorption, as the cover of the other sites changes (reaction: H* + H* → H₂(g); crystal: Si; face: (001)-2×1; a guest atom: with one Sn atom just under the site; at neighbouring atoms of two dimers in one row (Si–H and Si–H))", "what_changes": "the cover of the other sites", "here": "none"}], "method": {"slab": "The slab has 7 atomic layers, and was built at the bulk's r²SCAN+rVV10 lattice constants. Its lowest two layers are held, as is the underside's ending of H. The top's reconstruction and cover were chosen, and weren't tested against others. For this record DFT relaxed all but the 64 held atoms of the slab's 146 (SnSi₁₁₁H₃₄), in a periodic cell of 15.37 by 15.37 Å at 90° (2.36 nm²) that is 25 Å high.", "dft": "Plane-wave PAW DFT in our DFT code, with a cutoff of 510 eV (around which the plane waves fade out), the single k-point (0.25, 0.25), Gaussian smearing of 0.02 eV and a dipole correction. Each gas is one molecule in a box, at the same cutoff. Structures were converged on r²SCAN+rVV10's own forces, to 0.03 eV/Å unless a doubt says otherwise, by our optimiser, in which a learned potential only chooses the next point. Each energy is then a single point with a search for lower electronic states, magnetic ones included. The values in HSE06-D3(BJ), rev-vdW-DF2 and RPBE are such single points on r²SCAN+rVV10's structures, and not those methods' own minima or saddles. RPBE has no dispersion term, so can put a state that dispersion binds, as it does a large adsorbed molecule, far too high.", "search": "Paths were searched with the potential PET-MAD (PET-MAD-S 1.6, learned from r²SCAN without spin), with D3(BJ) added. From 1 choice of reacting atoms it relaxed 96 poses with the bonds half made, tried to climb from 2 of them to saddles, and drove the bonds from 10 other starts, and found 12 paths, repeats included. 2 of the lowest paths were then tried in DFT. The record gives one that runs downhill from the gas if there is one, and otherwise the lowest, preferring those without side reactions. Each saddle has a negative curvature in DFT, and was followed down on both sides. A lower path, or another reaction altogether, may exist.", "zero_point_terms": "They are harmonic, from the vibrations of 9 atoms at and around the reacting bonds, with all the others held. Each is for r²SCAN+rVV10's own states, and needn't suit a method whose value is between others."}, "known_errors": ["This sort of step missed our check against measurements. Against 6 measured barriers to the desorption of H₂ from Si, Ge and diamond, and of HCl and HBr from Ge, with zero-point terms added and the lowest of our mechanisms for each, r²SCAN+rVV10 was off by 0.33 eV on average (15% of their mean size), and too high in 4. On the same structures the error was 0.34 eV (15%) in HSE06-D3(BJ), 0.43 eV (19%) in rev-vdW-DF2, 0.49 eV (21%) in RPBE. Of 8 differences over 0.3 eV between those cases, r²SCAN+rVV10 had the right sign in 8, and was off by 0.63 eV (39%) on average. Most of the references rest on desorption peaks with an assumed prefactor, and are uncertain by about 15%. The largest misses, on diamond, are each for one mechanism. ", "In 94 random steps of this kind, a second search with two to four times the tries found a path more than 0.1 eV lower, or one with no barrier, in 6, where barriers averaged 1.0 eV. Six slower ones hadn't ended, and neither search can find a mechanism that wasn't among its routes.", "On our structures, mostly of non-metals, VASP's single points repeated 133 of r²SCAN+rVV10's barriers to 0.008 eV on average (1% of their mean size), and 159 reaction energies to 0.012 eV (1%). A finer k-mesh moved such values by under 0.01 eV on average (under 1%), and by 0.17 eV at most.", "Energies are electronic ones, extrapolated to no smearing, with no zero-point, thermal or entropy terms and no spin–orbit coupling. They hold for this slab and coverage, and the slab's size wasn't varied for this case."], "reacting_bonds": {"site_and_mechanism": "the two groups join and leave", "bonds_to_form": ["H145–H146"], "bonds_to_break": ["Si11–H145", "Si15–H146"]}, "outcome": "One saddle was found on the path.", "values": [{"quantity": "barrier", "definition": "The energy of the saddle less that of the surface before the step.", "eV": {"r²SCAN+rVV10": 2.03, "HSE06-D3(BJ)": 1.94, "rev-vdW-DF2": 1.6, "RPBE": 1.62}, "agreement": "The slab's 3 methods with dispersion span 0.43 eV, or 21% of r²SCAN+rVV10's value.", "zero_point_term_to_add_eV": {"r²SCAN+rVV10": -0.1}}, {"quantity": "reverse barrier", "definition": "The energy of the saddle less that of the path's end.", "eV": {"r²SCAN+rVV10": 0.25, "HSE06-D3(BJ)": 0.29, "rev-vdW-DF2": 0.3, "RPBE": 0.37}, "agreement": "The slab's 3 methods with dispersion span 0.05 eV, or 20% of r²SCAN+rVV10's value.", "zero_point_term_to_add_eV": {"r²SCAN+rVV10": 0.01}}, {"quantity": "reaction energy", "definition": "The energy of the products apart less that of the surface before the step. It's negative where the step releases energy. The surface after is the lowest of 3 relaxed forms.", "eV": {"r²SCAN+rVV10": 1.84, "HSE06-D3(BJ)": 1.75, "rev-vdW-DF2": 1.38, "RPBE": 1.23}, "agreement": "The slab's 3 methods with dispersion agree on the sign, and span 0.46 eV, or 25% of r²SCAN+rVV10's value. RPBE, without dispersion, has the same sign as r²SCAN+rVV10.", "zero_point_term_to_add_eV": {"r²SCAN+rVV10": -0.16}}, {"quantity": "reaction energy before anything leaves", "definition": "The energy of the path's end less that of the surface before the step.", "eV": {"r²SCAN+rVV10": 1.78, "HSE06-D3(BJ)": 1.65, "rev-vdW-DF2": 1.3, "RPBE": 1.25}, "agreement": "The slab's 3 methods with dispersion agree on the sign, and span 0.48 eV, or 27% of r²SCAN+rVV10's value. RPBE, without dispersion, has the same sign as r²SCAN+rVV10.", "zero_point_term_to_add_eV": {"r²SCAN+rVV10": -0.11}}, {"quantity": "desorption energy of what leaves", "definition": "The energy of the products apart less that of the path's end. It includes the surface's relaxation afterwards, and no barrier to it was searched for.", "eV": {"r²SCAN+rVV10": 0.07, "HSE06-D3(BJ)": 0.11, "rev-vdW-DF2": 0.07, "RPBE": -0.03}, "agreement": "The slab's 3 methods with dispersion agree on the sign, and span 0.04 eV.", "zero_point_term_to_add_eV": {"r²SCAN+rVV10": -0.06}}], "rate_constants": {"about": "log₁₀ of rates in s⁻¹ over one saddle at one site, by harmonic transition-state theory. Each takes its method's energies, and r²SCAN+rVV10's quantum vibrations of the atoms that the zero-point terms cover, with those under 50 cm⁻¹ raised to that. The spread is that of the methods with dispersion. It isn't the whole error, since tunnelling, other paths, anharmonic motion and the other atoms' entropy are left out. None is given where a barrier is too low for the theory, or from a molecule that the method binds by under 3kT. They haven't been checked against measurements, and aren't rates of growth or etching.", "tables": [{"of": "From the surface before the step over the saddle.", "rates": [{"celsius": 400, "log10_per_second": {"r²SCAN+rVV10": -1.3, "HSE06-D3(BJ)": -0.6, "rev-vdW-DF2": 1.9, "RPBE": 1.7}, "spread_in_decades": 3.2}, {"celsius": 600, "log10_per_second": {"r²SCAN+rVV10": 2.1, "HSE06-D3(BJ)": 2.6, "rev-vdW-DF2": 4.6, "RPBE": 4.4}, "spread_in_decades": 2.5}, {"celsius": 800, "log10_per_second": {"r²SCAN+rVV10": 4.2, "HSE06-D3(BJ)": 4.7, "rev-vdW-DF2": 6.2, "RPBE": 6.1}, "spread_in_decades": 2.0}, {"celsius": 1000, "log10_per_second": {"r²SCAN+rVV10": 5.7, "HSE06-D3(BJ)": 6.1, "rev-vdW-DF2": 7.4, "RPBE": 7.3}, "spread_in_decades": 1.7}]}]}, "notes": ["HSE06-D3(BJ)'s values are less sure, since the program warned of the surface before the step, the saddle, the path's end and the surface after the step (dispersion reference change)."], "states": {"about": "All of these are r²SCAN+rVV10's, unless a key names another method. An atom's number is its place in the cell, and a bonded neighbour is any atom within about 1.3 times the sum of the covalent radii, which at a saddle can be a mere contact. Energies count from the surface before the step, with any arriving gas far away. An imaginary wavenumber is from DFT's curvature along a direction that the optimiser's model gave, so its size is a lower limit. Stiff vibrations are the harmonic ones above 1300 cm⁻¹, of the atoms around the reacting bonds alone. Bader's charges are left out where their basins were doubtful, and on a slab with covalent bonds between like atoms, where their signs can mislead. Löwdin's are on another scale, and are too positive by the electrons that their orbitals miss, as their mean shows. Atoms' moments are Hirshfeld's. A slab's gap and edges are those of the whole thin slab at its k-points, surface states and underside included, so they aren't the material's own. Those points omit Γ, so they can overstate even the slab's gap, and serve only to compare states. Where a molecule has no bound empty level, its LUMO is a state of its box. The dipole is the whole cell's, and is positive where its positive end is on top.", "in_order": [{"state": "the surface before the step", "is": "a minimum", "energy_eV": 0.0, "lengths_Å": {"H145–H146": 3.58, "Si11–H145": 1.49, "Si15–H146": 1.49}, "stiff_vibrations_per_cm": [2163, 2173], "bonded_neighbours_Å": {"Si11": "H145 1.49, Si27 2.35, Si12 2.38, Sn23 2.55", "Si15": "H146 1.49, Si27 2.34, Si31 2.34, Si16 2.40", "H145": "Si11 1.49", "H146": "Si15 1.49"}, "loewdin_charges_e": {"Si11": 0.14, "Si15": 0.17, "H145": -0.04, "H146": -0.04, "mean of all atoms": 0.04}, "moments_muB": {"cell": 0.0, "Si16": -0.56, "Si12": 0.56}, "gap_eV": {"r²SCAN+rVV10": 0.61, "HSE06-D3(BJ)": 0.97}, "band_edges_from_the_vacuum_eV": {"r²SCAN+rVV10": {"highest_filled": -5.24, "lowest_empty": -4.62}, "HSE06-D3(BJ)": {"highest_filled": -5.39, "lowest_empty": -4.41}}, "dipole_e_Å": -0.2}, {"state": "the path's start", "is": "a minimum", "energy_eV": 0.0, "lengths_Å": {"H145–H146": 3.58, "Si11–H145": 1.49, "Si15–H146": 1.49}}, {"state": "the saddle", "is": "a saddle", "energy_eV": 2.03, "lengths_Å": {"H145–H146": 0.86, "Si11–H145": 2.06, "Si15–H146": 1.93}, "angles_deg": {"Si11–H145–H146": 139, "Si15–H146–H145": 124}, "imaginary_wavenumber_per_cm": 284, "stiff_vibrations_per_cm": [2388], "bonded_neighbours_Å": {"Si11": "Si27 2.35, Si12 2.37, Sn23 2.60", "Si15": "Si27 2.33, Si31 2.35, Si16 2.42", "H145": "H146 0.86", "H146": "H145 0.86"}, "loewdin_charges_e": {"Si11": -0.1, "Si15": 0.2, "H145": 0.07, "H146": 0.0, "mean of all atoms": 0.04}, "gap_eV": {"r²SCAN+rVV10": 0.61, "HSE06-D3(BJ)": 0.98}, "dipole_e_Å": -0.25}, {"state": "the path's end", "is": "a minimum", "energy_eV": 1.78, "lengths_Å": {"H145–H146": 0.75, "Si11–H145": 3.67, "Si15–H146": 2.96}, "stiff_vibrations_per_cm": [4354], "bonded_neighbours_Å": {"Si11": "Si12 2.35, Si27 2.40, Sn23 2.59", "Si15": "Si31 2.31, Si27 2.32, Si16 2.35", "H145": "H146 0.75", "H146": "H145 0.75"}, "loewdin_charges_e": {"Si11": -0.15, "Si15": 0.26, "H145": 0.04, "H146": 0.04, "mean of all atoms": 0.04}, "gap_eV": {"r²SCAN+rVV10": 0.63, "HSE06-D3(BJ)": 1.01}, "dipole_e_Å": -0.3}, {"state": "the surface after the step", "is": "a minimum", "bonded_neighbours_Å": {"Si11": "Si27 2.33, Si12 2.33, Sn23 2.53", "Si15": "Si16 2.34, Si31 2.37, Si27 2.38"}, "loewdin_charges_e": {"Si11": 0.18, "Si15": -0.12, "mean of all atoms": 0.04}, "gap_eV": {"r²SCAN+rVV10": 0.62, "HSE06-D3(BJ)": 1.01}, "band_edges_from_the_vacuum_eV": {"r²SCAN+rVV10": {"highest_filled": -5.36, "lowest_empty": -4.73}, "HSE06-D3(BJ)": {"highest_filled": -5.52, "lowest_empty": -4.52}}, "dipole_e_Å": -0.32}, {"state": "the leaving gas", "is": "a molecule of H₂", "lengths_Å": {"H145–H146": 0.74}, "stiff_vibrations_per_cm": [4427], "bonded_neighbours_Å": {"H145": "H146 0.74", "H146": "H145 0.74"}, "loewdin_charges_e": {"H145": 0.04, "H146": 0.04, "mean of all atoms": 0.04}, "homo_lumo_gap_eV": {"r²SCAN+rVV10": 10.91, "HSE06-D3(BJ)": 11.49}}]}, "structures": {"about": "Positions in Å of the reacting groups and the atoms that hold them, with the vacuum along +z. The slab is periodic in its plane, so two bonded atoms may be printed a cell apart. The minima and saddles are r²SCAN+rVV10's.", "the path's start": "Si11 8.53 7.90 15.17; Si12 10.89 7.69 14.95; Si15 8.38 11.59 14.98; Si16 10.78 11.54 14.94; Sn23 7.67 5.81 13.98; Si27 7.81 9.66 13.79; Si31 7.82 13.52 13.79; H145 8.05 7.99 16.58; H146 7.88 11.56 16.38", "the saddle": "Si11 8.41 8.05 15.34; Si12 10.64 7.76 14.56; Si15 8.62 11.52 14.76; Si16 10.97 11.52 15.31; Sn23 7.64 5.92 14.07; Si27 7.83 9.61 13.68; Si31 7.81 13.53 13.86; H145 8.16 9.74 16.49; H146 8.13 10.60 16.39", "the path's end": "Si11 8.42 7.98 15.49; Si12 10.57 7.71 14.58; Si15 8.71 11.61 14.52; Si16 10.93 11.52 15.27; Sn23 7.67 5.96 14.05; Si27 7.83 9.58 13.81; Si31 7.80 13.61 13.81; H145 7.19 11.06 17.05; H146 7.12 11.80 17.01"}, "run_times": ["relaxations with the learned potential PET-MAD and D3(BJ) (146 atoms): 73 s on 8 vCPUs (AMD EPYC).", "r²SCAN+rVV10 relaxation in our DFT code, with the learned potential PET-MAD choosing the steps, 10 runs (144 to 146 atoms): 85 to 585 s each on 16 vCPUs (AMD EPYC).", "r²SCAN+rVV10 single point in our DFT code, with a search for lower electronic states, 13 runs (144 to 146 atoms): 150 to 716 s each on 16 vCPUs (AMD EPYC, Intel Xeon).", "search for the step's paths with the learned potential PET-MAD and D3(BJ) (146 atoms): 792 s on 16 vCPUs (AMD EPYC).", "r²SCAN+rVV10 search for saddles and their ends in our DFT code, with the learned potential PET-MAD choosing the steps (146 atoms): 7,432 s on 16 vCPUs (AMD EPYC).", "r²SCAN+rVV10 relaxation of a molecule in our DFT code, with the learned potential PET-MAD choosing the steps (2 atoms): 25 s on 8 vCPUs (Intel Xeon).", "r²SCAN+rVV10 single point of a molecule in our DFT code, with a search for lower electronic states (2 atoms): 40 s on 8 vCPUs (Intel Xeon).", "rev-vdW-DF2 single point of a molecule in our DFT code, with a search for lower electronic states (2 atoms): 16 s on 8 vCPUs (AMD EPYC).", "RPBE single point of a molecule in our DFT code, with a search for lower electronic states (2 atoms): 9 s on 8 vCPUs (AMD EPYC).", "HSE06-D3(BJ) single point of a molecule in our DFT code, with a search for lower electronic states (2 atoms): 15 s on 8 vCPUs (AMD EPYC).", "rev-vdW-DF2 single point in our DFT code, with a search for lower electronic states (146 atoms): 216 s on 16 vCPUs (Intel Xeon).", "RPBE single point in our DFT code, with a search for lower electronic states (146 atoms): 161 s on 16 vCPUs (AMD EPYC).", "HSE06-D3(BJ) single point in our DFT code, with a search for lower electronic states (146 atoms): 20 s on one H200.", "rev-vdW-DF2 single points on 3 structures in our DFT code, with a search for lower electronic states (146 atoms): 247 s on 16 vCPUs (AMD EPYC).", "RPBE single points on 3 structures in our DFT code, with a search for lower electronic states (146 atoms): 271 s on 16 vCPUs (AMD EPYC).", "HSE06-D3(BJ) single points on 3 structures in our DFT code, with a search for lower electronic states (146 atoms): 53 s on one H200.", "r²SCAN+rVV10 force constants by finite differences in our DFT code, 4 runs (144 to 146 atoms): 711 to 2,685 s each on 16 vCPUs (AMD EPYC, Intel Xeon).", "r²SCAN+rVV10 force constants by finite differences in our DFT code (2 atoms): 35 s on 8 vCPUs (AMD EPYC)."]}